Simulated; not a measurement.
{"formula": "Cu3AsSe2S2", "space_group": "Fmm2", "property": "lattice thermal conductivity", "of": {"temperature_K": 300}, "method": {"name": "the phonons' Boltzmann equation with three-phonon, four-phonon and isotope scattering but none by electrons, and wave-like tunnelling between branches, on forces from r²SCAN", "program": "The DFT code, phono3py 4.13 and FourPhonon 1.3, with our own scripts for the force constants", "known_error": "In our test on six metals, against the lattice's part in published calculations that have the electrons' scattering, three came within 15% and three were about 2 to 4 times too high, and four carbides and nitrides that we checked for their high values were 4 to 9 times too high."}, "notes": ["Se and S are ordered here on sites with like surroundings, over which a real sample may mix them at random. The conductivity is the ordered model's. Scattering by disorder is left out, so the disordered alloy's may be several times lower, above all where it mixes unlike masses.", "The conductivity is a mean over directions, for the perfect lattice as it is at 0 K, whether or not that survives to this temperature.", "The force constants were fitted to the forces in 178 randomly displaced supercells, without the long-range forces of Born charges, which need a gap.", "In r²SCAN the crystal has no gap, or one of under 0.1 eV. Heat that electrons carry, which is most of a good metal's, is left out, and so is their scattering of phonons. In our test, InAs, InSb and black phosphorus, whose calculated gaps are under 0.1 eV, came within 13% of their measured conductivities. Cu, TiC and θ-TaN came within 15% of the lattice's part in published calculations that have that scattering, but W was 4 times as high. Al was about 2 to 3.5 times as high as published even without it. TiN, HfN, TaC and NbC, which were checked for their high values, were 4 to 9 times as high as published lattice parts.", "The strongest bonds set the cubic forces' share, which says little of a loosely held atom.", "The carriers' medians are weighted by the heat that each mode carries, and that of the free path needn't be the product of the other two. These medians follow whichever modes still carry the heat, so more scattering can raise them.", "Branches are counted from the lowest at each wavevector.", "The phonons' mesh has 1,260 wavevectors, and a listed mode's share of the heat is that of all its equivalent wavevectors together. The modes nearest Γ also stand for the longer waves that the mesh misses, so their shares, and those of the lowest frequencies, depend on the mesh.", "Tunnelling between branches is in the conductivity, and is left out of the shares of the heat and of the medians.", "The grains' walls are taken to scatter every phonon. The values by axis within one grain have the bulk crystal's tunnelling.", "An element's sites are numbered in the order in which the structure lists them.", "The heat capacity and the diffusivity too are the vibrations' alone.", "The supercells' electrons are smeared by 0.2 eV, which weakens any anomaly that comes from the Fermi surface.", "Wavevectors q are in the reciprocal axes of the conventional cell.", "The remaining notes are on the crystal's structure and ground state.", "r²SCAN puts Cu's and Ag's filled d levels too high, so such a compound's gap is typically 0.6 to 1.1 eV too narrow, and can close."], "values": {"conductivity_W_per_m_K": 3.8, "conductivity_by_axis_W_per_m_K": {"a": 4.0, "b": 4.2, "c": 3.3}, "isotopically_pure_conductivity_W_per_m_K": 3.8, "conductivity_in_100_nm_grains_W_per_m_K": 2.0, "conductivity_by_axis_within_one_100_nm_grain_W_per_m_K": {"a": 2.2, "b": 2.2, "c": 1.6}, "frequency_below_which_heat_is_carried_in_100_nm_grains_cm-1": {"50%": 46, "90%": 97}, "percent_of_heat_by_the_lowest_three_branches_in_100_nm_grains": 74, "lattice_thermal_diffusivity_mm2_per_s": 1.9, "isochoric_heat_capacity_MJ_per_m3_K": 1.97, "heat_carriers": {"median_free_path_nm": 89, "median_speed_km_per_s": 2.2, "median_lifetime_ps": 34, "percent_of_heat_capacity_that_carries_half_the_heat": 0.35}, "frequency_below_which_heat_is_carried_cm-1": {"50%": 35, "90%": 80}, "percent_of_heat_by_frequency_cm-1": {"0 to 10": 3, "10 to 20": 17, "20 to 30": 18, "30 to 40": 23, "40 to 50": 15, "50 to 60": 8, "60 to 70": 3, "70 to 80": 2, "80 to 90": 4, "90 to 100": 2, "over 100": 5}, "percent_of_heat_by_branch": {"1": 33, "2": 24, "3": 28, "4": 2, "5": 1, "6": 3, "7 to 24": 8}, "modes_that_carry_the_most_heat": [{"branch": 3, "at": "q = (0, 0, 1/5)", "equivalent_wavevectors": 2, "frequency_cm-1": 27, "speed_km_per_s": 4.4, "lifetime_ps": 120, "percent_of_heat": 5.1}, {"branch": 3, "at": "q = (1/9, 1/7, 0)", "equivalent_wavevectors": 4, "frequency_cm-1": 35, "speed_km_per_s": 4.4, "lifetime_ps": 63, "percent_of_heat": 4.3}, {"branch": 3, "at": "q = (0, 1/7, 0)", "equivalent_wavevectors": 2, "frequency_cm-1": 30, "speed_km_per_s": 4.8, "lifetime_ps": 72, "percent_of_heat": 3.8}, {"branch": 1, "at": "q = (1/9, 0, 0)", "equivalent_wavevectors": 2, "frequency_cm-1": 10, "speed_km_per_s": 1.9, "lifetime_ps": 530, "percent_of_heat": 3.3}, {"branch": 1, "at": "q = (1/9, 1/7, 1/5)", "equivalent_wavevectors": 8, "frequency_cm-1": 20, "speed_km_per_s": 2.0, "lifetime_ps": 120, "percent_of_heat": 3.0}, {"branch": 3, "at": "q = (1/9, 0, 1/5)", "equivalent_wavevectors": 4, "frequency_cm-1": 37, "speed_km_per_s": 4.5, "lifetime_ps": 39, "percent_of_heat": 2.8}, {"branch": 3, "at": "q = (1/9, 0, 0)", "equivalent_wavevectors": 2, "frequency_cm-1": 23, "speed_km_per_s": 4.6, "lifetime_ps": 76, "percent_of_heat": 2.6}, {"branch": 3, "at": "q = (0, 1/7, 1/5)", "equivalent_wavevectors": 4, "frequency_cm-1": 43, "speed_km_per_s": 4.7, "lifetime_ps": 30, "percent_of_heat": 2.5}], "heat_capacity_weighted_anharmonic_linewidth_percent_of_frequency": 3.2, "cubic_forces_at_classical_thermal_displacements_percent_of_harmonic": 25, "four_phonon_percent_of_heat_carrying_phonons_scattering": 12, "tunnelling_percent_of_conductivity": 3}, "structure": {"cell": {"a": 7.592, "b": 7.703, "c": 10.787}, "sites": [["Cu", "4a", 0, 0, 0], ["Cu", "8b", 0.25, 0.25, 0.2241], ["As", "4a", 0, 0, 0.4894], ["Se", "8c", 0, 0.245, 0.8598], ["S", "8d", 0.2529, 0, 0.1151]], "relaxed_in": "r²SCAN", "starting_structure": "a calculated one from the Open Quantum Materials Database"}, "ground_state": {"method": "r²SCAN", "program": "dft", "energy_above_hull_meV_per_atom": 28, "magnetic_order": "none"}, "notes_on_the_results": {"notes": ["The conductivity would be 14% higher without four-phonon scattering, and unchanged in the relaxation-time approximation.", "Our own correction for the longest sound waves, which phono3py's mesh samples poorly, gives 17% of the conductivity.", "Tunnelling isn't calculated again for the mean values without four-phonon scattering, with one isotope of each element and in grains, but is held at 0.12 W/(m K).", "By the fitted force constants, the lowest optical mode at Γ is 65 cm⁻¹, with 72% of its kinetic energy on Cu (43% on Cu2 and 29% on Cu1) and 21% on Se; and the lowest mode of the waves that double the cell, at the zone-boundary point q = (0, 0, 1), is 46 cm⁻¹, moving the atoms mostly along a, with 52% of its kinetic energy on Cu (52% on Cu2) and 45% on Se.", "A separate calculation of its harmonic spectrum, by frozen waves, found no imaginary mode at its own wavevectors."]}, "run_times": {"this_property": ["Drawing of randomly displaced supercells: 2 s on 4 vCPUs (AMD EPYC).", "r²SCAN single point, 182 runs: from 15 s (24 atoms, 32 k-points) to 78 s (40 atoms, 72 k-points) on 16 vCPUs, summing to 88 min.", "phono3py and FourPhonon, phonon Boltzmann transport with three-phonon scattering and randomly sampled four-phonon processes, after a fit of force constants to given forces (8 atoms, 1,260 three-phonon q-points): 3.1 min on 16 vCPUs (AMD EPYC).", "Together these used 24 vCPU-hours."]}}